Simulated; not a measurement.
{"formula": "La3ONSe2", "space_group": "C2/m", "property": "relaxed structure and formation energy", "method": {"name": "r²SCAN", "program": "dft", "known_error": "On compounds other than oxides and halides in our tests, it missed measured formation enthalpies by 0.06 eV per atom and volumes by 1.6% on average. Its competing phases and elements may have used any of our builds. Put on one zero, their energies agreed within 0.13 meV per atom in nine of ten, but about one magnetic run in fifty ended in another state."}, "notes": ["A learned potential took the relaxation's first steps, and DFT finished it. No distortion of lower symmetry was looked for, except any that an order of spins or orbitals brings, so the crystal may be unstable against one.", "The hull is built from a list of measured and predicted phases of these elements, in the same method. Most of those were relaxed by a learned potential and then loosely by DFT, which in a few left the potential's cell as it was.", "A label such as La1 counts that element's sites, in the structure's order.", "Our list of phases has no other structure of this formula, so none was compared.", "The gap in r²SCAN is typically 20 to 30% too narrow, by our tests."], "values": {"formation_energy_eV_per_atom": -2.582, "energy_above_hull_meV_per_atom": 6, "cohesive_energy_eV_per_atom": 6.08, "band_gap_eV": 2.18, "gap_is_direct": false, "least_direct_gap_eV": 2.26, "density_g_per_cm3": 5.91, "volume_Å3_per_atom": 24.28, "magnetic_order": "none", "dimensions_of_bonding": 3, "is_polar": false, "nearest_neighbours_Å": {"La–N": 2.25, "La–O": 2.41, "La–Se": 3.0}, "neighbours": {"La1": "1 N at 2.33 Å, 2 O at 2.43 Å and 3 Se (1 at 3.13 and 2 at 3.27 Å)", "La2": "1 N at 2.25 Å and 5 Se (2 at 3.00, 2 at 3.05 and 1 at 3.37 Å) [LaNSe₅ octahedron, uneven bonds, angles 84 to 95°]", "La3": "2 O at 2.41 and 2.47 Å, 2 N at 2.49 Å and 3 Se (2 at 3.22 and 1 at 3.23 Å)", "O": "4 La (1 at 2.41, 2 at 2.43 and 1 at 2.47 Å)", "N": "4 La (1 at 2.25, 1 at 2.33 and 2 at 2.49 Å)", "Se1": "6 La at 3.00 to 3.23 Å", "Se2": "5 La (2 at 3.05, 2 at 3.27 and 1 at 3.37 Å)"}, "shortest_distances_of_other_pairs_Å": {"La–La": 3.76}, "lowest_mixture_of_other_formulas": [{"formula": "La4N2Se3", "space_group": "C2/c", "share_of_atoms": 0.643, "formation_energy_eV_per_atom": -2.14, "structure_is_from": "the Materials Project"}, {"formula": "La2O2Se", "space_group": "P-3m1", "share_of_atoms": 0.357, "formation_energy_eV_per_atom": -3.395, "structure_is_from": "the Materials Project"}], "energy_above_that_mixture_meV_per_atom": 6}, "structure": {"cell": {"a": 16.218, "b": 4.165, "c": 10.097, "beta": 94.52}, "sites": [["La", "4i", 0.0327, 0, 0.2713], ["La", "4i", 0.2044, 0, 0.6738], ["La", "4i", 0.388, 0, 0.047], ["O", "4i", 0.4721, 0, 0.8539], ["N", "4i", 0.1047, 0, 0.8165], ["Se", "4i", 0.206, 0, 0.1553], ["Se", "4i", 0.3784, 0, 0.5126]], "relaxed_in": "r²SCAN", "before_relaxation": {"source": "a calculated one, made by putting other elements into a structure from the Materials Project or the Crystallography Open Database and relaxing it with the learned potential PET-OMat", "space_group": "C2/m", "cell": {"a": 16.209, "b": 4.172, "c": 10.178, "beta": 95.53}, "sites": [["La", "4i", 0.0362, 0, 0.2684], ["La", "4i", 0.2025, 0, 0.6731], ["La", "4i", 0.3882, 0, 0.049], ["O", "4i", 0.4707, 0, 0.8555], ["N", "4i", 0.1031, 0, 0.8146], ["Se", "4i", 0.2079, 0, 0.1536], ["Se", "4i", 0.3764, 0, 0.5174]]}}, "notes_on_the_results": {"notes": ["Through its 2 O, 1 N and 3 Se, La1 shares edges with 9 La, and corners with 4 La (La–N/Se–La 118 to 178°). Through its 1 N and 5 Se, La2 shares edges with 10 La, and corners with 5 La (La–N/Se–La 118 to 176°). Through its 2 O, 2 N and 3 Se, La3 shares edges with 12 La, and corners with 3 La.", "The formation energy is relative to double hcp La, O₂ molecules, N₂ molecules and trigonal Se.", "The relaxed crystal is itself among the listed phases, one built by analogy with a form of Gd₃ONSe₂.", "No moments survive from a start with parallel spins.", "The band gap is indirect, from a point near k = (0, 0.41, 0) to the zone-boundary point k = (1, 0, 0). The least direct gap lies at the zone-boundary point k = (1, 0, 0). Here k is in the reciprocal axes of the conventional cell."]}, "run_times": {"relaxation_and_ground_state": ["The learned potential PET-MAD, first guess at the structure, which DFT may not use (14 atoms): 15 s on 4 vCPUs (AMD EPYC).", "r²SCAN single point (14 atoms, 36 k-points, spin-polarised): 25 s on 4 vCPUs (AMD EPYC).", "r²SCAN single point (14 atoms, 120 k-points): 17 s on 16 vCPUs (AMD EPYC).", "r²SCAN relaxation (14 atoms, 36 k-points, 6 steps): 12 s on 16 vCPUs (AMD EPYC).", "r²SCAN single point with band energies (14 atoms, 36 k-points, bands at 62 k-points): 11 s on 16 vCPUs (AMD EPYC).", "r²SCAN single point with band energies (14 atoms, 36 k-points, bands at 13 k-points): 18 s on 4 vCPUs (AMD EPYC).", "Together these used 15 vCPU-minutes."]}}